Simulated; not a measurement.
{"formula": "BaFeCoAs2", "space_group": "I-4m2", "property": "orbital make-up of the electronic states", "method": {"name": "r²SCAN, with Löwdin's projections of the states", "program": "our DFT code", "known_error": "In our tests on 61 crystals, our DFT code and VASP agreed within 0.05 eV on a centre and 1 point on a share nine times in ten, but another choice of orbitals often changes a share by 10 to 60% of itself, and typically moves a centre by 0.1 eV, or by 0.3 for an early metal's d and 0.7 for a metal's p."}, "notes": ["Our DFT code projects the states on free atoms' orbitals, made orthogonal by Löwdin's method, and our own script averages over energy, so counts and shares are approximate.", "A shell's centre is the mean energy of the middle 80% of its filled states, over all its element's atoms, and its marks are the means around their 10% and 90% points. Its count includes its share of the bonds, so a formally empty shell has one too.", "Energies are from the Fermi level, and states are counted down to −12 eV, or −17 for Ba 5p, As 4s and As 4p. A shell may have gaps between its marks, so its centre is a mean and needn't be a level. Weight in a distant band can pull a mark far out, and the centre too.", "Densities of states are of both spins, and are converged to about 5%, except beside narrow peaks and in dips. Those at the Fermi level are averaged over about 0.1 eV, so beside a steep edge they take in its tail.", "The rest of the states lies in shells that aren't named, such as most elements' outer s, or in no orbital, as between the atoms. Most metals' empty p shells aren't projected on, so their neighbours' counts and shares take in part of that weight.", "The empty d shell of Ba is projected on for the shares, and not for the counts.", "The d shell of Ba is wide enough to take in part of the neighbours' states, so its weight at the Fermi level can be too high.", "These states are calculated without spin–orbit coupling, which would split Ba 5p.", "The remaining notes are on the crystal's structure and ground state.", "r²SCAN puts the magnetic metals Cr, Fe and Co too low in energy beside many of their compounds, so one that has been made can seem unstable, most of all where that element is among its competing phases.", "r²SCAN can give a metal moments that are too large, or that the real one lacks, and can choose the wrong order."], "caution": "The crystal's structure or ground state is in some doubt; see the notes after the results.", "values": {"filled_shells": {"Ba 5p": {"electrons_per_atom": 6.0, "centre_eV": -14.18, "lower_mark_eV": -14.6, "upper_mark_eV": -13.2}, "Fe 3d": {"electrons_per_atom": 6.7, "centre_eV": -3.21, "lower_mark_eV": -4.9, "upper_mark_eV": -0.9}, "Co 3d": {"electrons_per_atom": 7.8, "centre_eV": -2.41, "lower_mark_eV": -4.3, "upper_mark_eV": -0.7}, "As 4s": {"electrons_per_atom": 1.7, "centre_eV": -11.56, "lower_mark_eV": -12.6, "upper_mark_eV": -8.2}, "As 4p": {"electrons_per_atom": 4.3, "centre_eV": -3.61, "lower_mark_eV": -5.4, "upper_mark_eV": -1.4}}, "states_at_the_fermi_level_per_eV_per_atom": 0.39, "mean_states_per_eV_per_atom_in_ranges_from_the_fermi_level": {"−1.5 to 0 eV": 0.69, "−0.3 to 0 eV": 0.42, "0 to 0.3 eV": 0.58, "0 to 1.5 eV": 0.83}, "shares_at_the_fermi_level_percent": {"Co 3d": 44, "As 4p": 18, "Fe 3d": 18, "Ba 5d": 12, "As 4s": 1, "the rest": 7}, "states_at_the_fermi_level_per_eV_per_atom_of_its_element": {"Ba 5d": 0.22, "Fe 3d": 0.35, "Co 3d": 0.85, "As 4s": 0.009, "As 4p": 0.18}}, "structure": {"cell": {"a": 3.998, "c": 12.99}, "sites": [["Ba", "2a", 0, 0, 0], ["Fe", "2c", 0, 0.5, 0.25], ["Co", "2d", 0, 0.5, 0.75], ["As", "4e", 0, 0, 0.3522]], "relaxed_in": "r²SCAN", "starting_structure": "a calculated one from the Alexandria database"}, "ground_state": {"method": "r²SCAN", "program": "our DFT code", "energy_above_hull_meV_per_atom": 48, "magnetic_order": "antiferromagnetic"}, "notes_on_the_results": {"notes": ["Within 1.5 eV of the Fermi level the density of states, per eV and atom and averaged over about 0.1 eV, is highest (1.37) at +1.05 eV. It stays above half of that from +0.23 to +1.33 eV. Within 1.5 eV of the Fermi level it is lowest (0.26) at −0.85 eV.", "The remaining notes are on the crystal's structure and ground state.", "In its magnetic order, a distortion strains the crystal by up to 1.2%, which is averaged out in the structure that is given."]}, "run_times": {"this_property": ["Our DFT code, r²SCAN single point with density of states, 2 runs (10 atoms, 7×7×7 k-mesh, 2,028-point k-mesh for the density of states, spin-polarised): 2.2 to 3.0 min each on 16 vCPUs (AMD EPYC).", "Of these, the runs added for the analysis of the shells (methods run: r²SCAN) used 48 vCPU-minutes.", "Of these, the runs added for the analysis of the Fermi level (methods run: r²SCAN) used 35 vCPU-minutes.", "A calculation may also rest on runs that weren't added for it."]}}